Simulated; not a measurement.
{"formula": "Ag6Au2Zn", "space_group": "C2/m", "property": "optical response and colour of a metal", "method": {"name": "r²SCAN", "program": "dft", "known_error": "In our tests on 21 metals, its reflectance near 633 nm missed the measured one by 4 percentage points in the median, but by 19 to 28 in copper, TiN and AuAl₂, and in an earlier test by 38 in VN."}, "notes": ["The spectrum is that of independent particles, without local fields or spin–orbit coupling. The free electrons' damping isn't calculated, but taken as 0.1 eV. The transitions between bands are smeared by 0.1 eV, and their lifetimes, which would smooth peaks and dips, are left out.", "A reflectance is a flat surface's at normal incidence, and the colour is that of its mirror reflection in daylight. They and ε are means over polarisations. The film is free-standing and has that mean ε, and the sunlight is AM1.5G. The sphere is far smaller than the wavelength, and a value for a range is a mean over photon energy.", "r²SCAN puts the filled d bands of Ag and Au too high, so any transitions from them begin too low, in a true metal by some tenths of an eV.", "The lowest plasmon is taken as the first energy at which ε₁ rises through zero with an ε₂ under 2, or under 5 if that zero is sharp."], "values": {"unscreened_plasma_energy_of_free_electrons_eV": 7.68, "least_unscreened_plasma_energy_over_polarisations_eV": 7.36, "polarisation_of_plasmon_and_onset": "none, as they are those of the mean ε", "lowest_plasmon_eV": null, "interband_onset_eV": null, "reflectance_percent": {"450 nm": 71, "550 nm": 83, "633 nm": 88, "650 nm": 88}, "permittivity_at_633_nm": {"ε1": -17, "ε2": 4.9}, "interband_ε2": {"0.5 eV": 87, "0.75 eV": 29, "1 eV": 20, "1.25 eV": 9.9, "1.5 eV": 5.9, "2 eV": 4.0, "3 eV": 3.8, "5 eV": 3.8}, "plasmonic_quality_−ε1/ε2_at_633_nm": 3.4, "colour_CIELAB": {"L*": 93, "a*": 1, "b*": 10, "C*": 10}, "sunlight_absorbed_by_an_opaque_piece_percent": 15, "daylight_through_a_10_nm_film_percent": 49, "width_of_hyperbolic_range_eV": 0.0, "absorption_of_a_small_sphere_in_water_um2_per_um3": {"400 to 700 nm": 34, "700 to 1350 nm": 1.2}, "mean_interband_ε2_from_800_to_2500_nm": 23}, "structure": {"cell": {"a": 7.419, "b": 14.349, "c": 2.948, "beta": 100.66}, "sites": [["Ag", "4i", 0.3286, 0, 0.1708], ["Ag", "8j", 0.1628, 0.3309, 0.3196], ["Au", "4g", 0, 0.1521, 0], ["Zn", "2c", 0, 0, 0.5]], "relaxed_in": "r²SCAN", "starting_structure": "a calculated one from the Alexandria database"}, "ground_state": {"method": "r²SCAN", "program": "dft", "energy_above_hull_meV_per_atom": 45, "magnetic_order": "none"}, "notes_on_the_results": {"notes": ["The free electrons' plasma energy is 7.68 eV (8.1 nearly perpendicular to the ab plane, 7.6 along b and 7.4 at 4° from a). The mean ε₁ first rises through zero at 6.24 eV, but with an ε₂ of 2.9 that is too damped to count as a plasmon. With such a loss a zero counts only if its width is under a fifth of its energy, and this one's width is more than that energy. The mean ε has no plasmon up to 23 eV.", "Up to 8 eV, the mean ε₂ of the transitions between bands has a local peak of 5.0 at 3.7 eV. It is already over 1 at 0.3 eV, the lowest energy that is looked at, so no onset is given.", "At 633 nm, depending on the polarisation, the reflectance runs from 84 to 93%, a contrast of 10 points by the unrounded values.", "Between 0.5 and 5 eV, a small sphere of it in water absorbs with its most prominent peak at 2.94 eV, where its cross-section for each volume is 82 μm² per μm³ and ε is −4.5 + 2.6i for the polarisation that absorbs most. The sphere's plasmon needs ε₁ near −3.5 and a small ε₂.", "From 5.90 eV to 6.45 eV, ε₁ is negative for one polarisation and positive for another. But to count as hyperbolic it has to be larger in size than ε₂ in both, and no such range is 0.05 eV wide. Within that stretch it comes nearest at 6.17 eV, where ε is −0.19 + 2.9i at 18° from a and 0.19 + 2.9i at 29° from c."]}, "run_times": {"this_property": ["r²SCAN single point with independent-particle optics (9 atoms, 405 k-points, 131 bands, k·p interpolation between the k-points): 1.9 min on 4 vCPUs (AMD EPYC)."]}}